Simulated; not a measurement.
{"formula": "NiV2O6", "space_group": "P-31m", "property": "phonon spectrum", "method": {"name": "harmonic phonons by finite displacements in r²SCAN+U", "program": "Our DFT code for the forces and phonopy 4.13 for the interpolation, with our own scripts for the force constants and sums", "known_error": "In our tests of r²SCAN, 11 of 136 crystals with a measured structure had an imaginary mode, and in 7 crystals whose lowest mode was at 20i to 73i cm⁻¹, VASP's lay within 9 cm⁻¹ of it."}, "notes": ["The force constants are from frozen waves at 4 distinct wavevectors, on a superlattice that is at least 8 Å across.", "The LO–TO splitting is from Born charges and ε∞ found by perturbation theory in our DFT code with PBEsol+U, on the crystal as relaxed in PBEsol+U, with a U of 6.2 eV on Ni and 2.4 eV on V, so the longitudinal modes and the highest frequency are less sure than the rest.", "The zone's boundary is listed only where a wave doubles the cell.", "The dispersion's lines are in the reciprocal axes of the conventional cell, and run from Γ up to the wave that doubles the primitive cell. A point with * is interpolated, which is least sure for the lowest branches, and can make a real mode imaginary. At ζ = 0 the longitudinal modes have their shift for that direction. On a superlattice under 10 Å across, a low mode with * can be off by half or more, as one was in our test of HfVGe. A mode with * that lies below the lowest calculated one may be the interpolation's own error.", "A negative frequency is an imaginary one.", "The remaining notes are on the crystal's structure and ground state.", "In our tests on oxides of divalent Mn or Ni, the gap in r²SCAN with a U was mostly too narrow, by up to 1.8 eV.", "r²SCAN+U can choose the wrong magnetic order, or give one to a crystal that really has none."], "caution": "Some of these results are doubtful; see the notes after them.", "values": {"has_imaginary_modes": true, "most_imaginary_frequency_cm-1": -305, "most_imaginary_at": "Γ", "highest_frequency_cm-1": 746, "optical_frequencies_at_gamma_cm-1": [-305, -260, -260, 214, 232, 232, 283, 283, 334, 392, 392, 420, 440, 442, 442, 490, 490, 553, 553, 584, 639, 639, 715, 715], "frequencies_at_zone_boundary_cm-1": {"A": [-303, -255, -255, 122, 122, 178, 178, 188, 228, 248, 248, 351, 396, 399, 399, 459, 465, 465, 493, 493, 520, 520, 654, 654, 699, 707, 723], "M": [-302, -157, 145, 158, 176, 185, 207, 238, 272, 278, 328, 333, 341, 354, 388, 433, 459, 462, 505, 551, 567, 569, 626, 670, 708, 712, 735], "L": [-297, -106, 119, 173, 184, 194, 236, 237, 254, 273, 311, 317, 342, 363, 377, 450, 454, 460, 511, 549, 551, 589, 616, 635, 691, 704, 722]}, "dispersion_cm-1": {"(ζ, 0, 0)": {"ζ = 0": [-305, -260, 0, 0, 0, 214, 225, 232, 283, 283, 334, 392, 392, 400, 420, 440, 442, 490, 490, 540, 553, 584, 639, 639, 706, 715, 715], "ζ = 5/24*": [-311, -209, 70, 75, 141, 203, 207, 219, 282, 290, 308, 376, 388, 393, 401, 421, 459, 476, 494, 553, 553, 579, 630, 651, 710, 715, 723], "ζ = 1/4*": [-311, -194, 86, 91, 165, 196, 206, 215, 282, 287, 303, 371, 381, 386, 397, 423, 460, 472, 496, 553, 556, 577, 629, 655, 710, 715, 726], "ζ = 1/2": [-302, -157, 145, 158, 176, 185, 207, 238, 272, 278, 328, 333, 341, 354, 388, 433, 459, 462, 505, 551, 567, 569, 626, 670, 708, 712, 735]}, "(ζ, ζ, 0)": {"ζ = 0": [-305, -260, 0, 0, 0, 214, 225, 232, 283, 283, 334, 392, 392, 400, 420, 440, 442, 490, 490, 540, 553, 584, 639, 639, 706, 715, 715], "ζ = 1/12*": [-311, -230, 48, 50, 100, 208, 216, 224, 282, 288, 319, 385, 389, 400, 413, 419, 456, 484, 490, 548, 553, 581, 636, 643, 711, 716, 717], "ζ = 1/3*": [-218, -15, -15, 164, 164, 195, 216, 216, 272, 278, 293, 293, 343, 343, 399, 435, 445, 485, 485, 546, 546, 597, 647, 647, 715, 715, 732], "ζ = 1/2": [-302, -157, 145, 158, 176, 185, 207, 238, 272, 278, 328, 333, 341, 354, 388, 433, 459, 462, 505, 551, 567, 569, 626, 670, 708, 712, 735]}, "(0, 0, ζ)": {"ζ = 0": [-305, -260, -260, 0, 0, 0, 232, 232, 251, 283, 283, 335, 392, 392, 420, 440, 442, 442, 490, 490, 553, 553, 639, 639, 703, 715, 715], "ζ = 1/4*": [-304, -257, -257, 75, 75, 119, 211, 211, 248, 265, 265, 340, 396, 396, 410, 449, 454, 454, 491, 491, 537, 537, 647, 647, 701, 711, 719], "ζ = 1/2": [-303, -255, -255, 122, 122, 178, 178, 188, 228, 248, 248, 351, 396, 399, 399, 459, 465, 465, 493, 493, 520, 520, 654, 654, 699, 707, 723]}}, "density_of_states": {"bin_width_cm-1": 40, "percent_of_modes": [0, 1, 2, 4, 7, 8, 7, 6, 6, 7, 4, 7, 5, 6, 4, 4, 4, 8, 3], "percent_imaginary": 7.6}, "mean_frequency_cm-1": null, "zero_point_energy_meV_per_atom": null, "vibrational_entropy_J_per_K_mol_atoms": null, "isochoric_heat_capacity_J_per_K_mol_atoms": null}, "structure": {"cell": {"a": 4.826, "c": 4.372}, "sites": [["Ni", "1a", 0, 0, 0], ["V", "2d", "1/3", "2/3", 0.5], ["O", "6k", 0.3536, 0, 0.2678]], "relaxed_in": "r²SCAN+U (U = 2.4 eV on Ni and 1 eV on V)", "starting_structure": "a calculated one from the Open Quantum Materials Database"}, "ground_state": {"method": "r²SCAN+U", "program": "our DFT code", "energy_above_hull_meV_per_atom": 90, "magnetic_order": "antiferromagnetic"}, "notes_on_the_results": {"notes": ["There are imaginary modes at 4 of the 4 wavevectors that were calculated. The lowest calculated mode is 305i cm⁻¹ at Γ. It has 95% of its kinetic energy on V, and moves the atoms mostly along c. V moves furthest. So the crystal, as calculated, would distort at 0 K.", "The optical frequencies at Γ are without the shift of the longitudinal modes, which takes none above the highest.", "The sums over the modes don't count as values, since they need every mode to be real. With every imaginary mode, which is 7.6% of all, taken as a real one of the same size, the sums over the zone give a mean frequency of 397 cm⁻¹, a zero-point energy of 73.8 meV per atom, and at 298 K an entropy of 16.0 and a heat capacity of 18.2 J/(K·mol of atoms).", "The forces are those of its calculated antiferromagnetic order at 0 K.", "The remaining notes are on the crystal's structure and ground state.", "Another structure of this formula, a measured one (COD 2002496) in space group P-1, lies 90 meV per atom below the crystal."]}, "run_times": {"this_property": ["Our DFT code, r²SCAN+U single point, 29 runs (spin-polarised): from 20 s (18 atoms, 144 k-points) to 2.4 min (36 atoms, 72 k-points) on 16 vCPUs, summing to 37 min.", "Our DFT code, PBEsol+U single point, 2 runs (18 atoms, spin-polarised): 7 s (75 k-points) and 13 s (320 k-points) on 4 vCPUs (Intel Xeon).", "Our DFT code, PBEsol+U relaxation (18 atoms, 75 k-points, spin-polarised, 5 steps): 10 s on 4 vCPUs (Intel Xeon).", "Our DFT code, PBEsol+U single point with band energies, 2 runs (18 atoms, 320 k-points, spin-polarised): 14 s (bands at 70 k-points) and 14 s (bands at 41 k-points) on 16 vCPUs (Intel Xeon).", "Our DFT code, PBEsol+U DFPT permittivity and Born charges with their ground state (18 atoms, 108 k-points, further k-points of its own for the field's response, spin-polarised): 70 s on 16 vCPUs (Intel Xeon).", "phonopy, phonon spectrum and thermal properties from given force constants (9 atoms): 3 s on 4 vCPUs (Intel Xeon).", "phonopy, phonon density of states from given force constants (9 atoms): 2 s on 4 vCPUs (Intel Xeon).", "phonopy, phonon dispersion from given force constants (9 atoms): 1 s on 4 vCPUs (Intel Xeon).", "Together these used 10 vCPU-hours."]}}